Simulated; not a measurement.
{"formula": "BaLa2In2S7", "space_group": "Pbam", "property": "an insulator's quasiparticle gap, as photoemission measures it", "method": {"name": "a repeat of G₀W₀, starting from the crystal as relaxed in r²SCAN", "program": "VASP 6.6.1", "settings": {"start": "r²SCAN"}, "as_run": ["G₀W₀ was repeated only on a coarser k-mesh and with the smaller bases, with no estimate of the repeat's own error. The corrections for finer meshes and for the largest basis are our DFT code's in both results, and are unchecked."], "by_quantity": ["band gap, least direct gap: G₀W₀ from r²SCAN"], "the_first_calculation_in_general": "One step of many-body perturbation theory corrects a starting functional's band edges for screened exchange and correlation. Excitons, phonons and spin–orbit coupling, which usually lower absorption edges, are left out. Started from r²SCAN it averaged 0.1 eV above 24 simple solids' measured gaps, and started from HSE06 0.3, scattering by 0.2. From r²SCAN, shallow filled d levels left gaps too narrow, by 1.4 eV in CuCl and 0.5 in ZnO, probably partly because our basis is incomplete. Our DFT code calculates the quasiparticle levels. Our own scripts extrapolate them in plane waves and k-points, interpolate the corrections onto the crystal's denser bands, and for heavy atoms may estimate spin–orbit coupling from its effect in r²SCAN."}, "notes": ["VASP repeated G₀W₀ from r²SCAN on the ground state's structure, with its own PAW files, on 2 k-points. VASP also repeated the runs that extrapolate the basis, up to a cutoff of 165 eV in the screening, on a coarse mesh. The corrections for finer meshes and higher cutoffs are our DFT code's."], "caution": "Some of these results are doubtful; see the notes after them.", "values": {"band_gap_by_G₀W₀_from_r²SCAN_in_eV": 2.64, "least_direct_gap_by_G₀W₀_from_r²SCAN_in_eV": 2.64, "excess_of_the_least_direct_gap_over_the_band_gap_by_G₀W₀_from_r²SCAN_in_eV": 0}, "structure": {"cell": {"a": 11.678, "b": 12.505, "c": 4.09}, "sites": [["Ba", "2a", 0, 0, 0], ["La", "4g", 0.1195, 0.3551, 0], ["In", "4h", 0.2087, 0.6212, 0.5], ["S", "2d", 0, 0.5, 0.5], ["S", "4g", 0.1402, 0.7141, 0], ["S", "4h", 0.0861, 0.1944, 0.5], ["S", "4h", 0.2136, 0.9373, 0.5]], "relaxed_in": "r²SCAN", "starting_structure": "a calculated one from the Open Quantum Materials Database"}, "notes_on_the_results": {"notes": ["Band gap by G₀W₀: 2.64 eV with VASP's runs in place of those of our DFT code, against 2.60 from our DFT code alone.", "G₀W₀ was repeated only on a coarser k-mesh and with the smaller bases, with no estimate of the repeat's own error. The corrections for finer meshes and for the largest basis are our DFT code's in both results, and are unchecked."]}, "run_times": {"this_calculation": ["VASP, G₀W₀@r²SCAN quasiparticle energies with their ground state, 3 runs (24 atoms, 2 k-points): from 23 min (1,560 bands, 105 eV screening cutoff) to 30 min (3,000 bands, 165 eV screening cutoff) on 60 vCPUs (AMD EPYC), summing to 79 min."]}}